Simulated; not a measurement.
{"formula": "LiVO2", "space_group": "R-3m", "property": "the elastic constants, and the bulk, shear and Young's moduli, in a hybrid", "method": {"name": "small strains in a hybrid, starting from the crystal as relaxed in HSEsol", "program": "dft", "run_in": "HSEsol", "as_run": ["The DFT code strained the relaxed crystal in HSEsol. Its stresses aren't corrected for its coarse k-mesh, since we make no such correction for a magnetic insulator."], "in_general": "The crystal is strained slightly along each independent direction, in the hybrid that relaxed it and its own magnetic order. Each cell's atoms are relaxed on a coarse k-mesh, and r²SCAN's change of stress on a fine one corrects for that, except in a magnetic or correlated insulator, or where a strain nearly closes r²SCAN's gap. The moduli are Hill's means at 0 K. The DFT code relaxes the crystal and each strained cell's atoms, and gives the stresses. Our own scripts combine them and fit the constants."}, "notes": ["The DFT code strained the relaxed crystal in HSEsol. Its stresses aren't corrected for its coarse k-mesh, since we make no such correction for a magnetic insulator."], "values": {"bulk_modulus_in_GPa": 139, "shear_modulus_in_GPa": 87, "Young's_modulus_in_GPa": 215}, "structure": {"cell": {"a": 2.885, "c": 14.403}, "sites": [["Li", "3a", 0, 0, 0], ["V", "3b", 0, 0, 0.5], ["O", "6c", 0, 0, 0.2436]], "relaxed_in": "HSEsol", "starting_structure": "a calculated one from the Materials Project"}, "notes_on_the_results": {"notes": ["Elastic constants in GPa (atoms relaxed under strains of about 1%, x along a and y in the plane of a and b, averaged over magnetic domains): C₁₁ = 317, C₁₂ = 86.2, C₁₃ = 56.2, C₃₃ = 240, C₄₄ = 60.5, C₁₄ = −15.5.", "A polycrystal, by Hill's mean: bulk modulus 139 GPa, shear modulus 86.7 GPa, Young's modulus 215 GPa, Poisson's ratio 0.24."]}, "run_times": {"this_calculation": ["HSEsol relaxation in a fixed cell for the elastic constants, 9 runs (8 atoms, 128 k-points, spin-polarised): from 2.1 min to 14 min (both of those: 5 steps) on 16 vCPUs, summing to 57 min."]}}